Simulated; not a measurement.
{"material": "amorphous SiO₂/largely crystalline HfO₂ with an oxide layer of 75% Po and 25% La", "family": "dipole layers between amorphous silica and largely crystalline hafnia", "design": {"dopant": "La", "codopant": "Po", "share": 75}, "added_cations_1e14_per_cm2": {"La": 1.81, "Po": 5.44}, "method": "Learned potentials made this structure. NEP89 quenched the two films, and PET-MAD relaxed them, and then, with every mass set to 25 u, melted the middle of the stack at 5000 K, held it at 3200 K for 4.5 ps, cooled it to 1400 K in 9 ps and then to 100 K, and relaxed it. r²SCAN at 500 eV (PAW, Γ point, dipole correction) then relaxed it for up to 12 steps, towards 0.12 eV/Å. Atoms tagged 0 stayed where the potentials put them, and those tagged 2 moved as one body. The undoped stacks' and crystalline oxides' values were calculated beforehand in the DFT code, with the same PAW files. A threshold shift is the vacuum step of a blank, which is the same stack with a layer of HfO₂, less this stack's.", "check_against_measurements": "This method missed its check: for six elements, differences between mean shifts were 0.32 V off, where 0.25 was allowed and predicting no change gives 0.44. That supports a large change's direction, and not its size. The other quantities are unchecked. No measured shift was compared for Po.", "limits": "There is no silicon channel, gate metal or fixed charge, and the layer was put at the interface by hand. The potentials have no explicit long-range electrostatics. PET-MAD's energies favour large dipoles more than r²SCAN's do, so it probably exaggerates differences between layers. The slab's free faces can set its gap. The melt's height is fixed by an assumed volume for each oxide, which the added thickness mostly repeats.", "note": "This is one small glass. Its step scatters from glass to glass by 0.6 to 1.2 V, depending on the layer, so only the mean of many is a prediction. A state's shares are as the DFT code divides it among the atoms, and another division would give other shares.", "zero_of_the_shifts": "The blank only adds HfO₂ to HfO₂, which should shift nothing, yet its vacuum step lies 0.26 ± 0.05 V from that of the stack with no layer, for an unknown cause. So the zero of these shifts is unsure by about that much, and those from the blank were mostly more negative than the measured ones.", "threshold_shift_of_all_cells_V": {"mean": -0.697, "standard_error": 0.066, "cells": 127, "mean_from_the_stack_with_no_layer": -0.438}, "r2SCAN": {"vacuum_step_hafnia_less_silica_eV": -2.153, "slab_gap_eV": 2.641, "highest_filled_state_shares": {"O": 0.87, "Si": 0.01, "Hf": 0.04, "La": 0.01, "Po": 0.08}, "lowest_empty_state_shares": {"O": 0.48, "Si": 0.0, "Hf": 0.07, "La": 0.01, "Po": 0.43}, "threshold_shift_V": 1.063, "largest_force_left_eV_per_angstrom": 0.085, "dopants": {"La": {"effective_coordination_number": 5.87, "oxygen_bond_angstrom": 2.447, "share_of_its_oxygens_on_Si": 0.5, "share_of_its_oxygens_on_Hf": 0.5}, "Po": {"effective_coordination_number": 4.01, "oxygen_bond_angstrom": 2.116, "share_of_its_oxygens_on_Si": 0.31, "share_of_its_oxygens_on_Hf": 0.69}}, "Si_O_Si_bridges": 41, "oxygens_on_one_Si": 14, "O_O_bonds": 0}, "structure_from_the_learned_potentials": {"cell_angstrom": [10.5, 10.5, 30.0], "elements": "O O O Si O O Si Si O O O O O O Si O O Si Si O O O Si O O Si Si Si Si O O O Si Si O O O O O O O O O Si O Si O O O O O O Si Si Si O Si O Si O Si O O Si O Si Si O O O O O O O Hf Hf O O O Hf O O O Hf O Hf Hf O O O O Hf O Hf O O Hf O Hf O Hf O O Hf O Hf O O O O O O Hf O O O O Hf Hf Hf O O O O O Hf O Hf O O O Hf Hf Hf O O Hf O Hf O O O O O O La O Po Po Po Po O Po O O Po O O O O O O La O O O O", "tags": "01010100010011000111100111110000001010000111001100110011100000001111001121211112211112222111111121111222212212222111221122211112121121122122112111111111111111111111111", "positions_angstrom": [[1.491, 1.993, 8.953], [2.198, 4.148, 10.368], [9.067, 2.102, 5.447], [4.072, 3.796, 16.547], [9.126, 8.83, 7.605], [8.336, 4.748, 15.064], [10.117, 4.784, 8.329], [3.852, 3.66, 6.616], [1.049, 8.034, 7.671], [2.836, 7.708, 10.382], [8.272, 7.332, 5.604], [5.706, 0.946, 8.174], [7.207, 2.092, 9.979], [0.187, 10.175, 9.235], [5.2, 6.271, 7.231], [8.322, 10.027, 5.409], [3.523, 3.583, 8.176], [0.464, 1.145, 9.914], [2.572, 2.784, 13.905], [4.449, 7.892, 15.662], [9.259, 8.341, 12.061], [2.605, 4.09, 5.704], [10.39, 8.672, 8.607], [0.98, 1.081, 11.437], [0.467, 6.152, 12.062], [8.361, 2.24, 11.133], [6.185, 9.642, 11.02], [7.958, 8.051, 13.019], [1.323, 4.971, 6.078], [8.034, 4.657, 5.801], [4.728, 7.453, 6.225], [4.507, 6.543, 8.678], [7.152, 0.854, 8.925], [3.943, 8.838, 6.521], [3.432, 1.768, 12.962], [4.949, 4.838, 6.526], [10.051, 4.873, 9.907], [9.481, 3.463, 7.625], [6.614, 1.457, 5.728], [8.233, 0.871, 7.706], [0.058, 4.29, 5.339], [7.274, 10.033, 9.862], [1.176, 2.079, 14.428], [4.045, 7.946, 9.335], [1.112, 4.947, 7.706], [1.286, 8.006, 6.059], [9.677, 2.153, 10.104], [3.716, 1.974, 10.332], [4.82, 10.1, 6.094], [6.773, 6.34, 7.492], [3.61, 7.904, 12.97], [10.313, 7.66, 9.855], [9.26, 3.594, 6.008], [5.319, 1.043, 6.584], [2.749, 2.919, 9.433], [5.682, 3.351, 16.674], [3.908, 1.005, 11.611], [9.29, 6.03, 7.689], [9.034, 8.709, 5.98], [0.013, 8.662, 5.331], [8.076, 6.075, 6.608], [2.578, 8.879, 5.67], [1.52, 6.485, 5.581], [8.101, 0.973, 6.083], [5.203, 8.621, 10.226], [2.773, 8.554, 11.771], [0.033, 7.575, 11.438], [1.161, 8.593, 12.088], [3.565, 8.89, 8.1], [4.25, 2.17, 6.188], [6.494, 2.733, 13.983], [10.362, 7.144, 16.202], [6.822, 5.327, 23.963], [5.291, 5.412, 13.657], [4.11, 5.564, 24.063], [1.074, 7.274, 19.244], [5.09, 5.006, 18.782], [2.998, 3.317, 17.705], [4.84, 3.35, 20.63], [4.227, 1.662, 24.102], [8.134, 0.213, 24.105], [3.512, 3.142, 15.174], [7.771, 1.866, 18.924], [8.92, 5.348, 20.277], [2.331, 6.885, 20.967], [6.892, 7.255, 23.276], [1.328, 3.52, 22.494], [5.189, 7.277, 24.496], [10.408, 3.445, 24.082], [10.288, 7.178, 20.851], [7.134, 0.052, 16.826], [1.118, 4.036, 18.475], [2.163, 3.86, 20.595], [7.223, 4.559, 13.475], [8.233, 1.324, 21.733], [4.854, 0.541, 15.57], [9.485, 9.035, 23.898], [10.292, 5.696, 18.673], [3.756, 5.411, 20.244], [7.81, 7.13, 16.711], [9.131, 5.496, 16.675], [7.951, 8.013, 24.669], [8.237, 6.137, 22.132], [9.1, 5.064, 23.656], [5.617, 1.911, 22.669], [3.734, 8.931, 20.156], [2.641, 2.071, 23.021], [4.82, 5.351, 22.248], [9.964, 3.48, 19.859], [2.256, 4.977, 23.5], [2.905, 10.454, 24.262], [8.409, 8.968, 22.188], [6.312, 3.833, 22.514], [0.061, 10.461, 15.622], [3.154, 9.255, 22.038], [10.03, 8.706, 18.742], [10.184, 6.724, 24.142], [4.1, 8.891, 23.732], [6.603, 1.814, 15.65], [8.735, 8.409, 20.223], [4.558, 3.612, 24.577], [5.418, 10.472, 24.222], [7.945, 3.251, 23.561], [8.591, 2.071, 15.844], [4.711, 7.242, 19.922], [6.439, 3.539, 18.942], [7.318, 4.078, 20.77], [9.312, 1.756, 23.439], [5.253, 1.859, 18.489], [0.132, 0.307, 24.05], [2.04, 0.423, 20.567], [6.383, 0.22, 18.598], [6.754, 0.071, 22.597], [10.476, 1.963, 16.133], [7.902, 4.705, 18.19], [2.803, 7.305, 23.958], [1.614, 0.175, 22.529], [0.483, 1.898, 18.121], [1.22, 6.782, 22.751], [5.725, 8.726, 22.329], [0.254, 1.789, 21.938], [10.413, 4.98, 22.039], [0.762, 8.751, 22.865], [7.393, 9.862, 20.014], [8.574, 1.073, 12.221], [5.777, 6.886, 17.713], [2.34, 5.706, 18.704], [3.652, 6.234, 14.323], [9.177, 8.808, 16.366], [3.701, 9.655, 16.368], [0.566, 4.16, 11.581], [2.394, 8.689, 18.737], [3.552, 1.857, 19.814], [8.473, 8.88, 14.349], [4.135, 5.414, 16.326], [9.598, 1.487, 19.848], [6.777, 8.888, 12.305], [5.448, 0.483, 11.576], [0.226, 4.053, 16.653], [7.695, 6.502, 13.069], [3.125, 10.09, 11.528], [8.235, 3.682, 11.909], [10.318, 0.074, 13.145], [2.214, 4.207, 13.184], [7.727, 6.888, 19.634], [4.891, 9.308, 18.047], [4.81, 0.213, 20.339]]}, "structure_after_r2SCAN": {"cell_angstrom": [10.5, 10.5, 30.0], "elements": "O O O Si O O Si Si O O O O O O Si O O Si Si O O O Si O O Si Si Si Si O O O Si Si O O O O O O O O O Si O Si O O O O O O Si Si Si O Si O Si O Si O O Si O Si Si O O O O O O O Hf Hf O O O Hf O O O Hf O Hf Hf O O O O Hf O Hf O O Hf O Hf O Hf O O Hf O Hf O O O O O O Hf O O O O Hf Hf Hf O O O O O Hf O Hf O O O Hf Hf Hf O O Hf O Hf O O O O O O La O Po Po Po Po O Po O O Po O O O O O O La O O O O", "tags": "01010100010011000111100111110000001010000111001100110011100000001111001121211112211112222111111121111222212212222111221122211112121121122122112111111111111111111111111", "positions_angstrom": [[1.491, 1.993, 8.953], [2.234, 4.07, 10.428], [9.067, 2.102, 5.447], [4.017, 3.401, 16.462], [9.126, 8.83, 7.605], [8.2, 4.499, 14.988], [10.117, 4.784, 8.329], [3.852, 3.66, 6.616], [1.049, 8.034, 7.671], [2.863, 7.627, 10.399], [8.272, 7.332, 5.604], [5.706, 0.946, 8.174], [7.212, 2.099, 9.964], [0.191, 10.16, 9.241], [5.2, 6.271, 7.231], [8.322, 10.027, 5.409], [3.523, 3.583, 8.176], [0.484, 1.122, 9.912], [2.52, 2.552, 13.855], [4.58, 7.466, 15.496], [9.221, 8.14, 12.041], [2.605, 4.09, 5.704], [10.39, 8.672, 8.607], [0.981, 1.045, 11.436], [0.564, 6.09, 12.025], [8.374, 2.188, 11.101], [6.208, 9.593, 10.981], [7.899, 7.902, 12.977], [1.323, 4.971, 6.078], [8.034, 4.657, 5.801], [4.728, 7.453, 6.225], [4.507, 6.543, 8.678], [7.152, 0.854, 8.925], [3.943, 8.838, 6.521], [3.411, 1.668, 12.847], [4.949, 4.838, 6.526], [10.051, 4.84, 9.912], [9.481, 3.463, 7.625], [6.614, 1.457, 5.728], [8.233, 0.871, 7.706], [0.058, 4.29, 5.339], [7.303, 10.022, 9.846], [1.081, 1.859, 14.256], [4.037, 7.935, 9.327], [1.112, 4.947, 7.706], [1.286, 8.006, 6.059], [9.707, 2.147, 10.107], [3.747, 1.894, 10.248], [4.82, 10.1, 6.094], [6.773, 6.34, 7.492], [3.408, 7.857, 13.074], [10.3, 7.621, 9.823], [9.26, 3.594, 6.008], [5.319, 1.043, 6.584], [2.77, 2.889, 9.421], [5.638, 2.945, 16.508], [3.918, 0.915, 11.52], [9.29, 6.03, 7.689], [9.034, 8.709, 5.98], [0.013, 8.662, 5.331], [8.076, 6.075, 6.608], [2.578, 8.879, 5.67], [1.52, 6.485, 5.581], [8.101, 0.973, 6.083], [5.224, 8.595, 10.182], [2.738, 8.494, 11.769], [0.034, 7.483, 11.396], [1.106, 8.581, 11.992], [3.565, 8.89, 8.1], [4.25, 2.17, 6.188], [6.405, 2.555, 13.771], [10.326, 6.841, 16.042], [6.627, 4.934, 23.771], [5.173, 5.151, 13.417], [3.915, 5.171, 23.87], [0.998, 6.897, 19.123], [4.955, 4.578, 18.542], [2.93, 2.957, 17.643], [4.698, 2.999, 20.469], [4.032, 1.268, 23.91], [7.939, -0.181, 23.912], [3.421, 2.598, 15.19], [7.693, 1.521, 18.697], [8.771, 4.946, 20.112], [2.2, 6.392, 20.826], [6.697, 6.861, 23.084], [1.133, 3.127, 22.301], [4.994, 6.884, 24.303], [10.213, 3.051, 23.89], [10.166, 6.796, 20.716], [7.145, -0.272, 16.635], [1.002, 3.657, 18.342], [2.018, 3.426, 20.395], [7.136, 4.402, 13.368], [8.046, 0.918, 21.528], [5.005, 0.074, 15.122], [9.29, 8.642, 23.706], [10.178, 5.327, 18.542], [3.64, 5.001, 20.045], [7.8, 6.885, 16.656], [9.091, 5.232, 16.555], [7.756, 7.619, 24.477], [8.042, 5.744, 21.939], [8.905, 4.671, 23.464], [5.422, 1.518, 22.477], [3.708, 8.552, 20.016], [2.446, 1.678, 22.828], [4.625, 4.958, 22.056], [9.817, 3.1, 19.695], [2.061, 4.584, 23.307], [2.71, 10.06, 24.07], [8.214, 8.575, 21.995], [6.117, 3.44, 22.322], [0.099, 10.158, 15.533], [2.956, 8.851, 21.832], [9.958, 8.325, 18.595], [9.988, 6.331, 23.95], [3.905, 8.498, 23.54], [6.579, 1.492, 15.332], [8.631, 8.011, 20.053], [4.362, 3.218, 24.385], [5.223, 10.079, 24.03], [7.75, 2.858, 23.369], [8.585, 1.675, 15.466], [4.608, 6.82, 19.733], [6.348, 3.154, 18.746], [7.179, 3.674, 20.592], [9.116, 1.363, 23.247], [5.131, 1.474, 18.316], [-0.063, -0.087, 23.857], [1.902, 0.144, 20.406], [6.318, -0.127, 18.356], [6.559, -0.322, 22.404], [10.43, 1.65, 15.969], [7.779, 4.369, 18.015], [2.608, 6.911, 23.766], [1.419, -0.218, 22.337], [0.364, 1.54, 17.973], [1.025, 6.389, 22.558], [5.53, 8.332, 22.137], [0.055, 1.399, 21.75], [10.214, 4.576, 21.843], [0.567, 8.358, 22.673], [7.382, 9.486, 19.703], [8.516, 0.978, 12.139], [5.75, 6.488, 17.561], [2.221, 5.335, 18.519], [3.554, 5.898, 14.166], [9.169, 8.537, 16.284], [3.832, 9.258, 15.959], [0.542, 4.107, 11.523], [2.306, 8.322, 18.687], [3.455, 1.478, 19.669], [8.4, 8.705, 14.313], [4.027, 4.995, 16.096], [9.458, 1.119, 19.67], [6.769, 8.801, 12.257], [5.464, 0.426, 11.538], [0.126, 3.718, 16.514], [7.585, 6.363, 13.046], [3.14, 10.003, 11.444], [8.325, 3.621, 11.892], [10.232, -0.079, 13.063], [2.231, 4.067, 13.311], [7.604, 6.514, 19.466], [4.798, 9.004, 17.789], [4.764, -0.174, 20.219]]}, "run_times": ["melt and quench of 2 cells with the learned potential PET-MAD, 64 runs (167 atoms): 2,121 to 5,614 s each on 4 vCPUs (AMD EPYC, Intel Xeon).", "r²SCAN relaxation, 128 runs (167 atoms): 525 to 2,650 s each on 16 vCPUs (AMD EPYC, Intel Xeon).", "HSE06 single point, 4 runs (167 atoms): 605 to 1,013 s each on 16 vCPUs (AMD EPYC)."]}